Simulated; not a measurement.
{"formula": "BaCaPtO3", "space_group": "C2/m", "property": "orbital make-up of the electronic states", "method": {"name": "r²SCAN, with Löwdin's projections of the states", "program": "our DFT code", "known_error": "In our tests on 61 crystals, our DFT code and VASP agreed within 0.05 eV on a centre and 1 point on a share nine times in ten, but another choice of orbitals often changes a share by 10 to 60% of itself, and typically moves a centre by 0.1 eV, or by 0.3 for an early metal's d and 0.7 for a metal's p."}, "notes": ["Our DFT code projects the states on free atoms' orbitals, made orthogonal by Löwdin's method, and our own script averages over energy, so counts and shares are approximate.", "A shell's centre is the mean energy of the middle 80% of its filled states, over all its element's atoms, and its marks are the means around their 10% and 90% points. Its count includes its share of the bonds, so a formally empty shell has one too.", "What a shell has below the lowest energy that is counted, as in the 2s bands of N, O and F, is left out, so its count can be short.", "Energies are from the valence-band top, and states are counted down to −12 eV, or −17 for Ba 5p. A shell may have gaps between its marks, so its centre is a mean and needn't be a level. Weight in a distant band can pull a mark far out, and the centre too.", "The shares of the highest filled and the lowest empty state are means over any states that are degenerate with them. Those within 0.3 eV can differ, since a flatter band nearby can outweigh that state.", "The rest of the states lies in shells that aren't named, such as most elements' outer s, or in no orbital, as between the atoms. Most metals' empty p shells aren't projected on, so their neighbours' counts and shares take in part of that weight.", "The empty d shells of Ba and Ca are projected on for the shares, and not for the counts.", "The d shells of Ba and Ca are wide enough to take in part of the neighbours' states, so their weight in the filled states can be too high.", "These states are calculated without spin–orbit coupling, which would split Ba 5p and Pt 5d.", "The remaining notes are on the crystal's structure and ground state.", "In our tests on compounds of Rh, Ir, Pd, Pt or Au with oxygen or a halogen, the gap in r²SCAN was typically 30 to 50% narrower than HSE06's, which may itself be too wide."], "structure": {"cell": {"a": 13.227, "b": 3.959, "c": 7.354, "beta": 105.84}, "sites": [["Ba", "4i", 0.1439, 0, 0.076], ["Ca", "4i", 0.1497, 0, 0.5693], ["Pt", "4i", 0.4977, 0, 0.7336], ["O", "4i", -0.0006, 0, 0.3041], ["O", "4i", 0.335, 0, 0.6466], ["O", "4i", 0.3418, 0, 0.1931]], "relaxed_in": "r²SCAN", "starting_structure": "a calculated one from the Alexandria database"}, "values": {"filled_shells": {"Ba 5p": {"electrons_per_atom": 5.8, "centre_eV": -12.23, "lower_mark_eV": -12.6, "upper_mark_eV": -10.9}, "Pt 5d": {"electrons_per_atom": 8.3, "centre_eV": -2.92, "lower_mark_eV": -5.9, "upper_mark_eV": -0.6}, "O 2p": {"electrons_per_atom": 5.2, "centre_eV": -3.4, "lower_mark_eV": -5.9, "upper_mark_eV": -1.1}}, "shares_within_0.3_eV_of_the_valence_band_top_percent": {"Pt 5d": 53, "O 2p": 41, "Ca 3d": 2, "Ba 5d": 2, "the rest": 2}, "shares_within_0.3_eV_of_the_conduction_band_bottom_percent": {"Pt 5d": 57, "O 2p": 18, "Ba 5d": 3, "Ca 3d": 2, "the rest": 20}, "shares_of_the_highest_filled_state_percent": {"Pt 5d": 51, "O 2p": 45, "Ca 3d": 1, "Ba 5d": 1, "the rest": 2}, "shares_of_the_lowest_empty_state_percent": {"Pt 5d": 60, "O 2p": 14, "Ba 5d": 2, "Ca 3d": 2, "the rest": 22}}, "ground_state": {"method": "r²SCAN", "program": "our DFT code", "energy_above_hull_meV_per_atom": 59, "magnetic_order": "none"}, "notes_on_the_results": {"notes": ["The highest energy at which Ba 5p holds most of the states is −11.82 eV, and the next band begins 3.70 eV above that."]}, "run_times": {"this_property": ["Our DFT code, r²SCAN single point with density of states, 2 runs (12 atoms, 196 k-points, 1,800-point k-mesh for the density of states): 37 s each on 16 vCPUs (AMD EPYC).", "Of these, the runs added for the analysis of the shells (methods run: r²SCAN) used 9.9 vCPU-minutes.", "Of these, the runs added for the analysis of the band edges (methods run: r²SCAN) used 9.9 vCPU-minutes.", "A calculation may also rest on runs that weren't added for it."]}}